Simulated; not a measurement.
{"formula": "Mg16InAl12", "space_group": "I-43m", "property": "electric field gradients and quadrupole couplings", "method": {"name": "r²SCAN", "program": "dft", "known_error": "In our tests on 74 crystals, 83 quadrupole couplings of various elements lay typically 10% from the measured ones, and within 25% four times in five, though small ones can be far off."}, "notes": ["The gradients are for atoms at rest. Vzz is the tensor's principal value of largest size. A coupling is the size of eQVzz/h, for the isotope's tabulated quadrupole moment Q (Stone, IAEA, INDC(NDS)-0833, 2021). A site's number counts its element's sites in the structure's order.", "Spin–orbit coupling is left out, which can move the gradients at and beside In. In our tests it moved some heavy elements' by next to nothing, and Bi's in Bi₂Se₃ by over half."], "caution": "Some of these results are doubtful; see the notes after them.", "structure": {"cell": {"a": 10.493}, "sites": [["Mg", "8c", 0.171, 0.171, 0.171], ["Mg", "24g", 0.1432, 0.1432, 0.4576], ["In", "2a", 0, 0, 0], ["Al", "24g", 0.0915, 0.0915, 0.7223]], "relaxed_in": "r²SCAN", "starting_structure": "a calculated one from the Materials Project"}, "values": {"sites": {"Mg1": {"Vzz_1e21_V_per_m2": 0.23, "asymmetry": 0.0, "isotope": "25Mg", "quadrupole_coupling_size_MHz": 1.1, "highest_NQR_line_MHz": 0.331}, "Mg2": {"Vzz_1e21_V_per_m2": 0.49, "asymmetry": 0.89, "isotope": "25Mg", "quadrupole_coupling_size_MHz": 2.36, "highest_NQR_line_MHz": 0.635}, "In": {"Vzz_1e21_V_per_m2": 0.0}, "Al": {"Vzz_1e21_V_per_m2": 0.15, "asymmetry": 0.49, "Vzz_axis": "at 28° to its shortest bond (to Al)", "isotope": "27Al", "quadrupole_coupling_size_MHz": 0.526, "highest_NQR_line_MHz": 0.151}}}, "ground_state": {"method": "r²SCAN", "program": "dft", "energy_above_hull_meV_per_atom": 29, "magnetic_order": "none"}, "notes_on_the_results": {"notes": ["At Al, a coarser mesh of k-points changes the gradient by 16%.", "By Löwdin's projections, Al's p orbital along the axis of Vzz holds 0.99 electrons, and the two across it 1.00 each on average. These counts move charge from anions to cations, so they compare only between sites with like neighbours, and to about 0.03 electron. In our tests an imbalance of under 0.2 electron followed the gradient poorly.", "At Mg1 and Mg2, a coarser mesh of k-points may change the gradient by up to a quarter, or by 0.04 × 10²¹ V/m² where it is small.", "Where the asymmetry is near 1, Vzz's sign and axis say little.", "The remaining notes are on the crystal's structure and ground state.", "Another structure of this formula, one from the Materials Project in space group Cm, lies 16 meV per atom below the crystal."]}, "run_times": {"this_property": ["r²SCAN single point with electric field gradients (29 atoms, 6×6×6 k-mesh): 25 s on 16 vCPUs (Intel Xeon).", "r²SCAN single point with electric field gradients (29 atoms, 5×5×5 k-mesh): 46 s on 4 vCPUs (Intel Xeon).", "r²SCAN single point (29 atoms, 6×6×6 k-mesh): 35 s on 16 vCPUs (Intel Xeon).", "Together these used 19 vCPU-minutes."]}}